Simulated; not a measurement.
{"case": "Bi in place of N at the interface of Al₀.₂₅Ga₀.₇₅N on GaN(0001)", "method": "The results below are calculated by density functional theory, and not measured. Each follows the name of its functional. The learned potential PET-MAD relaxed 94 starting structures. From its lowest, undistorted sites and displacements of the best, r²SCAN in our DFT code (PAW, 500 eV, Gaussian smearing of 0.1 eV) relaxed 22 to 0.02 eV/Å on a shifted 4×4 k-mesh, and gave the listed sites' values on 10×10. The cell keeps the clean superlattice's size. HSE06, also in our DFT code, ran on the whole cell at r²SCAN's structures. Its value is its difference from r²SCAN on 4×4, added to r²SCAN's. Taking that on 3×3 instead moves the energies and shifts that are given by up to 0.01 eV. Band edges are the bulk crystal's in the same functional, placed in the cell by the potential at its atoms. For the lower density, only each region's lowest site, and any undistorted rival of a distorted one, were relaxed again by r²SCAN in a wider cell, with spin where they had it and values on 5×5. The meshes leave a change of under about 0.03 eV between the densities unresolved. A site has spin only where a moment is given. Nothing has spin–orbit coupling.", "check_against_measurements": "Eight partition energies, of B, P and As between Si or Ge and SiGe and of Be and Zn at junctions on GaAs and InP, were compared with values worked out from measured concentrations, after scaling to the measured alloy where that differed. r²SCAN had the preferred side right in all eight and missed them by 0.05 eV (root mean square), and HSE06 by 0.07 eV, against 0.12 eV for guessing no preference. Arsenic was tested only against Ge, and the values on Si are means over two ordered alloys, of which that with 25% Ge gave P no preference. No measurement tested the segregation energies to the interface itself, the shifts, the offsets, any interstitial, any other dopant or host, or any other sort of junction.", "numerical_checks": "In 13 cases at such junctions, r²SCAN single points in VASP came within 0.02 eV of our DFT code's for one segregation energy each and any shift, and a finer k-mesh moved those by up to 0.02 eV. A longer search found no lower site for that energy. In eight more, with Li, Na, Cu, Br, Tl, Pb, Sc and Cd, r²SCAN in VASP came within 0.03 eV.", "limits": "This is one ordered interface at 0 K, with one dopant atom in each cell. It has no steps, dislocations, vacancies, clusters or second phases, which can dominate a real sample, and nothing tests whether so much of the dopant would dissolve.", "interface": "Calculated figures here are r²SCAN's, unless another method is named. The cell is a coherent (0001) superlattice of 23 Å of GaN and 23 Å of Al₀.₂₅Ga₀.₇₅N, in the wurtzite structure, at r²SCAN's lattice constant of GaN (a = 3.183 Å). The Al₀.₂₅Ga₀.₇₅N is stretched by 0.7% in the plane. The Al₀.₂₅Ga₀.₇₅N is an ordered stand-in for the random alloy, in which every N has one Al and three Ga neighbours. The two interfaces have opposite polarisation charges, and the doped one, in the cell's middle, has the Al₀.₂₅Ga₀.₇₅N on the Ga-polar face. In the clean cell no carriers screen those charges, so an electron's energy changes by −0.09 eV/nm upwards through the GaN and by +0.09 through the Al₀.₂₅Ga₀.₇₅N. These fields depend on the layers' thicknesses, and a dopant's carriers can screen them. The atoms and the period were relaxed in r²SCAN from the ideal lattice's sites. No intermixed or stepped interface was tried, and there are no dislocations.", "definitions": "The segregation energy is that of the cell with Bi on the lowest site found at the interface, less that with it on the lowest found in one side's interior, both in place of N. It is negative where the dopant prefers the interface, which reaches from about 4.4 Å under the boundary to 2.6 Å over it. The boundary is the height at which GaN, below, meets Al₀.₂₅Ga₀.₇₅N. The energies in sites count from that lowest site at the interface. Every cell is neutral and has one dopant, so in an interior too the dopants form a sheet. Its carriers can pass to the other side, 1 to 2 nm away, so that reference isn't a bulk crystal's at a set Fermi level. The shift is the rise that the dopant gives to the bands of Al₀.₂₅Ga₀.₇₅N against those of GaN, from the electrostatic potential at each side's deep atoms, followed along its slope to the boundary. Only one of the cell's two interfaces is doped. An offset is the edge of Al₀.₂₅Ga₀.₇₅N less that of GaN. It wasn't tried in place of Ga or Al or as an interstitial, where it may lie lower.", "warnings": ["Some of these results are doubtful; see the notes after them."], "dopant_density_in_1e14_per_cm2": 2.85, "segregation_energy_eV": {"from the interior of GaN": {"r2SCAN": -0.02, "HSE06": -0.02}, "from the interior of Al₀.₂₅Ga₀.₇₅N": {"r2SCAN": -0.45, "HSE06": -0.42}}, "band_offset_shift_eV": {"r2SCAN": null, "HSE06": null}, "lowest_site_at_the_interface": {"relaxed_in": "r2SCAN", "place": "the fourth atomic layer of GaN", "sort": "in place of N", "height_over_the_boundary_A": -4.5, "neighbours": "4 Ga at 2.37 to 2.40 Å", "replaces_atom": 59}, "partition_energy_eV": {"inside Al₀.₂₅Ga₀.₇₅N less inside GaN": {"r2SCAN": 0.43, "HSE06": 0.39}}, "band_offsets_eV": {"r2SCAN": {"clean": {"valence": -0.21, "conduction": 0.32}}, "HSE06": {"clean": {"valence": -0.21, "conduction": 0.3}}}, "at_a_lower_density_in_r2SCAN": {"dopant_density_in_1e14_per_cm2": 0.95, "segregation_energy_eV": {"from the interior of GaN": -0.03, "from the interior of Al₀.₂₅Ga₀.₇₅N": -0.41}, "band_offset_shift_eV": null, "neighbours_at_the_interface": "4 Ga at 2.41 to 2.43 Å"}, "sites": [{"relaxed_in": "r2SCAN", "place": "the interior of GaN", "sort": "in place of N", "height_over_the_boundary_A": -12.3, "neighbours": "4 Ga at 2.37 to 2.40 Å", "replaces_atom": 33, "counts_as_the_interface": false, "energy_eV": {"r2SCAN": 0.02, "HSE06": 0.02}}, {"relaxed_in": "r2SCAN", "place": "the sixth atomic layer of GaN", "sort": "in place of N", "height_over_the_boundary_A": -7.1, "neighbours": "4 Ga at 2.37 to 2.40 Å", "replaces_atom": 49, "counts_as_the_interface": false, "energy_eV": {"r2SCAN": 0.02}}, {"relaxed_in": "r2SCAN", "place": "the fourth atomic layer of GaN", "sort": "in place of N", "height_over_the_boundary_A": -4.5, "neighbours": "4 Ga at 2.37 to 2.40 Å", "replaces_atom": 59, "counts_as_the_interface": true, "energy_eV": {"r2SCAN": 0.0, "HSE06": 0.0}, "band_offset_shift_eV": {"r2SCAN": null, "HSE06": null}}, {"relaxed_in": "r2SCAN", "place": "the second atomic layer of GaN", "sort": "in place of N", "height_over_the_boundary_A": -1.9, "neighbours": "4 Ga at 2.37 to 2.40 Å", "replaces_atom": 67, "counts_as_the_interface": true, "energy_eV": {"r2SCAN": 0.05}, "band_offset_shift_eV": {"r2SCAN": null}}, {"relaxed_in": "r2SCAN", "place": "the second atomic layer of GaN", "sort": "in place of N", "height_over_the_boundary_A": -1.9, "neighbours": "4 Ga at 2.37 to 2.40 Å", "replaces_atom": 65, "counts_as_the_interface": true, "energy_eV": {"r2SCAN": 0.02, "HSE06": 0.02}, "band_offset_shift_eV": {"r2SCAN": null, "HSE06": null}}, {"relaxed_in": "r2SCAN", "place": "the first atomic layer of Al₀.₂₅Ga₀.₇₅N", "sort": "in place of N", "height_over_the_boundary_A": 0.6, "neighbours": "4 Ga at 2.37 to 2.39 Å", "replaces_atom": 75, "counts_as_the_interface": true, "energy_eV": {"r2SCAN": 0.17}, "band_offset_shift_eV": {"r2SCAN": null}}, {"relaxed_in": "r2SCAN", "place": "the interior of Al₀.₂₅Ga₀.₇₅N", "sort": "in place of N", "height_over_the_boundary_A": 10.8, "neighbours": "3 Ga at 2.38 Å and 1 Al at 2.41 Å", "replaces_atom": 107, "largest_move_of_another_atom_A": 0.7, "counts_as_the_interface": false, "energy_eV": {"r2SCAN": 0.45, "HSE06": 0.42}}, {"relaxed_in": "r2SCAN", "place": "the interior of Al₀.₂₅Ga₀.₇₅N", "sort": "in place of N", "height_over_the_boundary_A": 11.0, "neighbours": "3 Ga at 2.36 to 2.40 Å and 1 Al at 2.37 Å", "replaces_atom": 105, "counts_as_the_interface": false, "energy_eV": {"r2SCAN": 0.5}}], "change_in_an_electrons_potential_energy": {"about": "In r²SCAN, with the dopant on that lowest site: the median over the other atoms in slices of 4 Å, against the deep atoms of GaN.", "height_over_the_boundary_A": [-22, -18, -14, -10, -6, -2, 2, 6, 10, 14, 18, 22], "eV": [0.03, 0.02, 0.01, 0.02, 0.24, -0.04, -0.01, 0.02, 0.03, 0.04, 0.04, 0.04]}, "why_null": ["For r²SCAN's shift, HSE06's shift, the lower density's shift and a shift in sites: the doped cell has a partly filled band or bent bands, so that the shift depends on where it's read."], "structures": {"about": "Cartesian positions in Å, both relaxed in r²SCAN. The doped one has the lowest site at the interface, and began from PET-MAD's relaxed structure. Atoms count from 1.", "cell": [[6.3656, 0.0, 0.0], [-3.1828, 5.5127, 0.0], [0.0, 0.0, 46.383]], "boundary_z": 23.05, "clean": ["N -0.001 1.840 0.713", "N -1.591 4.593 0.712", "N 3.182 1.838 0.668", "N 1.589 4.593 0.713", "Ga 1.595 0.922 1.338", "Ga 4.768 0.922 1.338", "Ga -0.001 3.675 1.350", "Ga 3.181 3.670 1.338", "N 1.592 0.920 3.293", "N 4.771 0.920 3.293", "N -0.001 3.675 3.301", "N 3.181 3.673 3.293", "Ga -0.001 1.837 3.931", "Ga -1.594 4.595 3.931", "Ga 3.181 1.838 3.934", "Ga 1.591 4.595 3.931", "N -0.001 1.837 5.886", "N -1.593 4.594 5.886", "N 3.181 1.838 5.888", "N 1.591 4.594 5.886", "Ga 1.590 0.919 6.523", "Ga 4.773 0.919 6.524", "Ga -0.001 3.675 6.521", "Ga 3.181 3.676 6.523", "N 1.590 0.919 8.478", "N 4.773 0.919 8.478", "N -0.002 3.675 8.477", "N 3.181 3.675 8.478", "Ga -0.001 1.838 9.114", "Ga -1.593 4.594 9.114", "Ga 3.181 1.838 9.114", "Ga 1.590 4.594 9.114", "N -0.001 1.838 11.069", "N -1.593 4.594 11.069", "N 3.182 1.838 11.069", "N 1.590 4.594 11.069", "Ga 1.590 0.919 11.705", "Ga 4.773 0.919 11.706", "Ga -0.002 3.675 11.706", "Ga 3.181 3.675 11.705", "N 1.590 0.919 13.660", "N 4.773 0.919 13.660", "N -0.001 3.676 13.660", "N 3.181 3.676 13.660", "Ga -0.001 1.838 14.297", "Ga -1.593 4.594 14.297", "Ga 3.182 1.838 14.297", "Ga 1.590 4.594 14.297", "N -0.001 1.838 16.252", "N -1.592 4.594 16.251", "N 3.181 1.838 16.251", "N 1.590 4.594 16.252", "Ga 1.590 0.919 16.888", "Ga 4.773 0.919 16.888", "Ga -0.001 3.676 16.890", "Ga 3.181 3.676 16.888", "N 1.590 0.919 18.842", "N 4.773 0.919 18.842", "N -0.001 3.676 18.845", "N 3.181 3.676 18.842", "Ga -0.001 1.837 19.480", "Ga -1.594 4.595 19.480", "Ga 3.181 1.838 19.478", "Ga 1.591 4.595 19.480", "N -0.001 1.835 21.436", "N -1.595 4.596 21.436", "N 3.181 1.838 21.430", "N 1.593 4.596 21.436", "Ga 1.592 0.920 22.075", "Ga 4.771 0.920 22.074", "Ga -0.001 3.675 22.064", "Ga 3.182 3.674 22.075", "N 1.621 0.937 24.034", "N 4.742 0.937 24.034", "N -0.001 3.675 24.010", "N 3.182 3.640 24.034", "Ga -0.001 1.838 24.651", "Ga -1.592 4.594 24.651", "Al 3.182 1.838 24.638", "Ga 1.590 4.594 24.651", "N 0.000 1.873 26.607", "N -1.561 4.576 26.607", "N 3.182 1.838 26.532", "N 1.560 4.576 26.607", "Ga 1.597 0.923 27.211", "Ga 4.767 0.923 27.212", "Al 0.000 3.675 27.207", "Ga 3.182 3.668 27.211", "N 1.624 0.938 29.168", "N 4.741 0.938 29.168", "N 0.000 3.675 29.098", "N 3.182 3.637 29.168", "Ga 0.000 1.844 29.773", "Ga -1.586 4.591 29.772", "Al 3.183 1.838 29.773", "Ga 1.586 4.591 29.773", "N 0.000 1.875 31.730", "N -1.559 4.575 31.729", "N 3.183 1.838 31.663", "N 1.559 4.575 31.730", "Ga 1.597 0.922 32.336", "Ga 4.769 0.922 32.336", "Al 0.000 3.675 32.334", "Ga 3.183 3.669 32.336", "N 1.624 0.938 34.292", "N 4.742 0.938 34.292", "N 0.000 3.675 34.224", "N 3.183 3.638 34.292", "Ga 0.000 1.844 34.898", "Ga -1.586 4.591 34.898", "Al 3.183 1.838 34.897", "Ga 1.586 4.591 34.898", "N 0.000 1.876 36.855", "N -1.559 4.575 36.855", "N 3.183 1.838 36.787", "N 1.559 4.575 36.855", "Ga 1.596 0.922 37.460", "Ga 4.769 0.922 37.460", "Al 0.000 3.675 37.459", "Ga 3.182 3.669 37.460", "N 1.623 0.938 39.417", "N 4.742 0.938 39.417", "N 0.000 3.676 39.350", "N 3.182 3.638 39.417", "Ga 0.000 1.844 40.023", "Ga -1.586 4.591 40.023", "Al 3.182 1.838 40.020", "Ga 1.586 4.591 40.023", "N -0.001 1.876 41.980", "N -1.559 4.575 41.980", "N 3.182 1.838 41.909", "N 1.558 4.575 41.980", "Ga 1.597 0.923 42.584", "Ga 4.767 0.923 42.584", "Al -0.001 3.675 42.585", "Ga 3.182 3.668 42.584", "N 1.625 0.939 44.540", "N 4.738 0.939 44.540", "N -0.001 3.675 44.478", "N 3.182 3.635 44.540", "Ga -0.001 1.842 45.144", "Ga -1.589 4.592 45.143", "Al 3.182 1.838 45.152", "Ga 1.587 4.592 45.144"], "doped": ["N -0.004 1.841 0.658", "N -1.594 4.595 0.658", "N 3.179 1.839 0.613", "N 1.586 4.595 0.658", "Ga 1.593 0.924 1.270", "Ga 4.765 0.924 1.270", "Ga -0.004 3.677 1.280", "Ga 3.179 3.671 1.270", "N 1.588 0.923 3.215", "N 4.767 0.923 3.215", "N -0.005 3.678 3.222", "N 3.178 3.676 3.215", "Ga -0.005 1.840 3.838", "Ga -1.597 4.597 3.838", "Ga 3.177 1.841 3.844", "Ga 1.587 4.597 3.838", "N -0.006 1.841 5.783", "N -1.598 4.598 5.783", "N 3.176 1.841 5.789", "N 1.585 4.598 5.783", "Ga 1.583 0.921 6.408", "Ga 4.770 0.921 6.408", "Ga -0.006 3.679 6.406", "Ga 3.176 3.682 6.408", "N 1.581 0.921 8.352", "N 4.771 0.921 8.352", "N -0.007 3.679 8.351", "N 3.176 3.684 8.352", "Ga -0.007 1.845 8.980", "Ga -1.595 4.596 8.980", "Ga 3.176 1.842 8.956", "Ga 1.582 4.596 8.980", "N -0.007 1.847 10.929", "N -1.594 4.595 10.929", "N 3.176 1.841 10.888", "N 1.580 4.595 10.929", "Ga 1.599 0.931 11.529", "Ga 4.754 0.931 11.529", "Ga -0.007 3.679 11.576", "Ga 3.176 3.663 11.530", "N 1.614 0.939 13.463", "N 4.740 0.939 13.463", "N -0.006 3.679 13.556", "N 3.177 3.645 13.464", "Ga -0.006 1.771 14.079", "Ga -1.657 4.632 14.080", "Ga 3.177 1.841 14.207", "Ga 1.646 4.632 14.079", "N -0.004 1.749 16.005", "N -1.674 4.641 16.006", "N 3.179 1.839 16.201", "N 1.665 4.641 16.005", "Ga 1.570 0.910 16.846", "Ga 4.788 0.910 16.846", "Ga -0.005 3.677 16.156", "Ga 3.178 3.698 16.846", "N 1.583 0.913 18.868", "N 4.782 0.915 18.869", "Bi 0.003 3.676 18.555", "N 3.184 3.683 18.867", "Ga 0.000 1.614 19.716", "Ga -1.785 4.705 19.716", "Ga 3.182 1.837 19.513", "Ga 1.787 4.707 19.716", "N 0.002 1.788 21.645", "N -1.629 4.614 21.645", "N 3.185 1.835 21.525", "N 1.635 4.615 21.645", "Ga 1.619 0.930 22.261", "Ga 4.752 0.931 22.262", "Ga 0.003 3.672 22.149", "Ga 3.186 3.643 22.261", "N 1.636 0.938 24.202", "N 4.737 0.938 24.202", "N 0.004 3.671 24.117", "N 3.187 3.623 24.202", "Ga 0.004 1.842 24.778", "Ga -1.579 4.584 24.778", "Al 3.187 1.833 24.807", "Ga 1.588 4.585 24.778", "N 0.005 1.870 26.728", "N -1.554 4.569 26.728", "N 3.187 1.832 26.680", "N 1.564 4.569 26.728", "Ga 1.599 0.915 27.325", "Ga 4.776 0.915 27.325", "Al 0.005 3.669 27.322", "Ga 3.188 3.666 27.325", "N 1.628 0.931 29.272", "N 4.748 0.931 29.272", "N 0.005 3.669 29.204", "N 3.188 3.633 29.272", "Ga 0.005 1.838 29.865", "Ga -1.581 4.585 29.865", "Al 3.188 1.831 29.861", "Ga 1.591 4.585 29.865", "N 0.004 1.870 31.812", "N -1.555 4.570 31.812", "N 3.187 1.832 31.743", "N 1.563 4.569 31.812", "Ga 1.601 0.916 32.403", "Ga 4.773 0.916 32.403", "Al 0.004 3.670 32.403", "Ga 3.187 3.663 32.403", "N 1.627 0.933 34.351", "N 4.745 0.933 34.351", "N 0.003 3.670 34.284", "N 3.186 3.633 34.351", "Ga 0.003 1.839 34.943", "Ga -1.583 4.586 34.943", "Al 3.186 1.833 34.942", "Ga 1.589 4.586 34.943", "N 0.002 1.871 36.891", "N -1.557 4.571 36.891", "N 3.185 1.834 36.824", "N 1.561 4.571 36.891", "Ga 1.598 0.918 37.483", "Ga 4.771 0.918 37.483", "Al 0.002 3.671 37.482", "Ga 3.185 3.666 37.483", "N 1.624 0.935 39.430", "N 4.743 0.935 39.430", "N 0.001 3.673 39.364", "N 3.184 3.636 39.430", "Ga 0.001 1.841 40.023", "Ga -1.585 4.589 40.023", "Al 3.183 1.835 40.021", "Ga 1.587 4.589 40.023", "N -0.001 1.874 41.971", "N -1.559 4.574 41.971", "N 3.182 1.837 41.901", "N 1.558 4.574 41.971", "Ga 1.597 0.922 42.562", "Ga 4.767 0.922 42.562", "Al -0.001 3.674 42.563", "Ga 3.182 3.667 42.562", "N 1.624 0.939 44.508", "N 4.737 0.939 44.508", "N -0.002 3.675 44.447", "N 3.181 3.635 44.508", "Ga -0.002 1.842 45.098", "Ga -1.590 4.592 45.098", "Al 3.180 1.838 45.107", "Ga 1.585 4.592 45.098"]}, "notes_on_the_results": {"warnings": ["Inside Al₀.₂₅Ga₀.₇₅N, the lowest site is a distorted one only at the higher density, and the lower density's values take an undistorted one.", "The cell's built-in field acts on any carriers that the dopant frees, so its values depend on the layers' thickness."]}, "run_times": ["r²SCAN relaxation in our DFT code, 24 runs (144 atoms): 77 to 380 s each on 16 vCPUs (AMD EPYC).", "search of the dopant's sites with the learned potential PET-MAD (144 atoms): 399 s on 16 vCPUs (AMD EPYC).", "r²SCAN single point in our DFT code, 19 runs (144 atoms): 45 to 311 s each on 16 vCPUs (AMD EPYC, Intel Xeon).", "r²SCAN single point in our DFT code, 8 runs (144 atoms): 255 to 405 s each on 32 vCPUs (AMD EPYC, Intel Xeon).", "run in our DFT code that needed a larger machine (144 atoms): 211 s on 16 vCPUs (AMD EPYC).", "HSE06 single point in our DFT code (144 atoms): 93 s on 60 vCPUs (AMD EPYC).", "HSE06 single point in our DFT code, 8 runs (144 atoms): 87 to 190 s each on 32 vCPUs (AMD EPYC).", "HSE06 single point in our DFT code (144 atoms): 199 s on 16 vCPUs (AMD EPYC).", "r²SCAN relaxation in our DFT code, 5 runs (432 atoms): 251 to 717 s each on 32 vCPUs (AMD EPYC).", "r²SCAN single point in our DFT code, 5 runs (432 atoms): 614 to 740 s each on 60 vCPUs (AMD EPYC, Intel Xeon).", "r²SCAN band edges of a bulk crystal in our DFT code, 4 runs (4 to 16 atoms): 6 to 23 s each on 16 vCPUs (AMD EPYC).", "HSE06 band edges of a bulk crystal in our DFT code, 2 runs (4 to 16 atoms): 10 to 40 s each on 16 vCPUs (AMD EPYC)."]}